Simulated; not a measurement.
{"property": "adsorption energy beyond DFT", "adsorbate": "MoF6", "adsorbate_name": "molybdenum hexafluoride", "adsorbate_formula": "F6Mo", "surface": "bare anatase TiO₂(101)", "series": ["Adsorption of compounds of Mo on bare anatase TiO₂(101), changing the ligands", "Adsorption of MoF6 on bare oxides, changing the oxide"], "definition": "The energy of the slab with one adsorbate, less those of the relaxed clean slab and the free adsorbate, so that a negative one means binding. It has no zero-point, thermal or spin–orbit term.", "slab": "The slab was cut from the bulk crystal, with 4 corrugated layers, of which the lowest is held. Its back is bare and relaxed. Its cell has 96 O and 48 Ti, and one adsorbate on one side, which is 0.86 per nm².", "structures": "A value beyond DFT is from single points on r²SCAN+rVV10's lattice and structures, and not at its own minimum. The structure with the adsorbate is the lowest found in which it stays whole, from poses that learned potentials proposed. Its Mo is bonded to 1 O of the surface; 2 of its F are each bonded to 1 Ti of the surface.", "methods": {"RPA": "Exact exchange and the RPA's correlation on PBEsol's orbitals, with PAW, cutoffs of 570 eV for the orbitals and 200 eV for the response, and the DFT code's own corrections for that cutoff and for the mesh. It takes the whole slab, without spin, in a cell 28 Å high, with the Γ point, and the free adsorbate in a box. rSE adds renormalised single excitations.", "the functionals": "Plane-wave PAW DFT, with a dipole correction and Gaussian smearing of 0.01 eV, extrapolated to none. r²SCAN+rVV10 relaxed the slabs at a cutoff of 570 eV with the Γ point. rev-vdW-DF2, RPBE-D3, HSE06-D3 and ωB97M-V are self-consistent single points on those structures, at 510 eV (570 for ωB97M-V). D3 is the dftd3 library's, with zero damping for RPBE and Becke–Johnson damping for HSE06. The free adsorbate is in a box, at Γ. The DFT code's cutoffs are the middle of a smooth edge, and its single points have its search for lower electronic states. The slab's runs have no spin, and that with the adsorbate was tested for a magnetic state."}, "known_errors": {"beyond DFT": "This sort of face and adsorbate is unchecked against measurements. Against 13 measured energies of small molecules on bare TiO₂, RPA+rSE erred by 0.23 eV (29%) on average, nearly all by binding too strongly, which missed our marks; RPA erred by 0.06 eV (8%) on average, which met our marks; r²SCAN+rVV10 erred by 0.14 eV (18%) in the same cases. rSE can overshoot in bonds to a metal with an empty d shell. In 76 adsorptions on covalent faces, mostly weak ones (with a median of 0.4 eV), correcting a cluster to CCSD(T) moved RPA+rSE by 0.03 eV (6%) on average, and the RPA alone lay 0.09 eV (17%) from the result. In tests of convergence alone, a finer mesh or a higher response cutoff moved the RPA by 0.01 eV (1%) on average.", "the functionals": "Against 25 measured energies of small molecules on bare MgO, TiO₂ and ZnO, r²SCAN+rVV10 passed our check. It missed them by 0.12 eV on average (20% of their mean), always binding too strongly, and changes between like cases by 0.08 eV (23%). The other methods' errors in the energies were 9% in rev-vdW-DF2, 17% in RPBE-D3, 24% in HSE06-D3 and 19% in ωB97M-V. None of those adsorbates had F or Mo, so this case counts as unchecked. In 76 adsorptions of molecules on silicon and, less often, its oxide and nitride, mostly weak ones, the mean differences from our values corrected to CCSD(T) were 8% (0.05 eV) for r²SCAN+rVV10, 10% for rev-vdW-DF2, 12% for ωB97M-V, 15% for RPBE-D3 and 17% for HSE06-D3. In 70 random cases, two searches that were at least as thorough as this one differed by over 0.05 eV in five (by up to 1.2 eV, or about 50%), and in a sixth only one of them found a minimum with the molecule whole. So a lower structure is missed in a few per cent or more. In 25 cases, 1.3 to 2 times the area moved the energy by 0.02 eV on average (1%), and 0.19 at most. In 27 cases on nine crystalline faces, a slab half as thick again moved it by 0.01 eV on average (1%) and 0.08 at most, but on rutile TiO₂(110) the thickness moved it by up to 0.3 eV (12%)."}, "notes": ["In r²SCAN+rVV10 the search also met a lower product of a reaction, so the whole adsorbate is at best metastable."], "doubts": ["Some of these results are doubtful; see the notes after them."], "adsorption_energy_eV": {"RPA+rSE": -0.77, "RPA": -0.39, "r²SCAN+rVV10": -0.65, "rev-vdW-DF2": -0.25, "RPBE-D3": -0.05, "HSE06-D3": -0.46, "ωB97M-V": -0.53}, "agreement": "All the methods agree on the sign.", "parts_of_RPA+rSE_eV": {"without_correlation": 0.85, "RPA_correlation": -1.24, "single_excitations": -0.38}, "structure": {"about": "In Å, from the slab's nearest atom, with z along the outward normal.", "cell_ang": [[11.325, 0.0, 0.0], [0.0, 10.247, 0.0], [0.0, 0.0, 34.0]], "adsorbate": ["Mo 1.98 -0.49 2.62", "F 0.82 -0.30 4.04", "F 1.98 -2.29 2.84", "F 3.14 -0.30 4.04", "F 3.84 -0.73 1.92", "F 0.11 -0.73 1.92", "F 1.98 1.33 2.45"], "nearest_atoms_of_the_slab": ["Ti 0.00 0.00 0.00", "Ti 3.95 0.00 0.00", "O 1.98 -0.47 0.55", "O 1.98 -3.57 0.66", "O 4.01 1.67 0.73", "O -0.05 1.67 0.73", "O -1.82 -0.51 0.00", "O 5.78 -0.51 0.00", "O 3.80 -1.90 -0.73", "O 0.15 -1.89 -0.73", "O 5.71 -3.51 0.66", "O -1.76 -3.51 0.66", "O 1.98 3.12 -0.67", "Ti 1.98 -2.44 -0.77", "Ti 5.74 -2.36 -0.75", "Ti -1.79 -2.36 -0.75", "O 3.78 0.90 -1.60", "O 0.17 0.90 -1.60"]}, "notes_on_the_results": {"doubts": ["Single excitations make 45% or more of RPA+rSE's value, and in such cases it has mostly bound more strongly than CCSD(T), by about a quarter."]}, "run_times": ["the RPA on PBEsol's orbitals, in the DFT code, 2 runs (144 to 151 atoms): 79 to 80 s each on one H200.", "the RPA on PBEsol's orbitals, for the free adsorbate, in the DFT code (7 atoms): 25 s on one H100."]}